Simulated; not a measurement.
{"formula": "BaSrY4O8", "space_group": "Pmc2_1", "property": "elastic stiffness", "method": {"name": "r²SCAN, from the stresses under strains of about 1% with the atoms relaxed, at 0 K", "program": "dft", "known_error": "In our tests of r²SCAN on semiconductors and insulators without moments, the bulk modulus was typically 6% from the measured one (167 crystals), and the shear modulus 4%, mostly too high (57)."}, "notes": ["The constants are the independent ones, in Voigt's notation, with x along a and y in the plane of a and b.", "The first three moduli are a polycrystal's, as Hill's means of Reuss's and Voigt's bounds, and they give the sound speeds and the Debye temperature. The hydrostatic bulk modulus is a single crystal's, in the limit of zero pressure. The minimum conductivity is Cahill's estimate of what vibrations alone would carry in the same solid fully disordered, at high temperature, and isn't the crystal's.", "An elastically stable crystal can still have unstable vibrations.", "The remaining notes are on the crystal's structure and ground state.", "The gap in r²SCAN is typically 20 to 30% too narrow, by our tests."], "structure": {"cell": {"a": 3.432, "b": 12.039, "c": 10.248}, "sites": [["Ba", "2a", 0, 0.1, 0], ["Sr", "2b", 0.5, 0.3987, 0.4934], ["Y", "2a", 0, 0.1428, 0.6709], ["Y", "2a", 0, 0.3628, 0.17], ["Y", "2b", 0.5, 0.1438, 0.3256], ["Y", "2b", 0.5, 0.3658, 0.8209], ["O", "2a", 0, 0.0337, 0.2654], ["O", "2a", 0, 0.2732, 0.3703], ["O", "2a", 0, 0.3304, 0.67], ["O", "2a", 0, 0.4233, 0.9573], ["O", "2b", 0.5, 0.0893, 0.5372], ["O", "2b", 0.5, 0.1793, 0.8165], ["O", "2b", 0.5, 0.2345, 0.129], ["O", "2b", 0.5, 0.4663, 0.2315]], "relaxed_in": "r²SCAN", "starting_structure": "a calculated one from the Materials Project"}, "values": {"bulk_modulus_GPa": 124, "shear_modulus_GPa": 65.6, "young_modulus_GPa": 167, "poisson_ratio": 0.27, "elastically_stable": true, "elastic_constants_GPa": {"C11": 270, "C12": 86.3, "C13": 70.8, "C22": 215, "C23": 72.8, "C33": 183, "C44": 61.7, "C55": 57.6, "C66": 65.9}, "density_g_per_cm3": 5.56, "hydrostatic_bulk_modulus_GPa": 122, "bulk_modulus_bounds_GPa": [122, 125], "shear_modulus_bounds_GPa": [64.9, 66.3], "universal_anisotropy_index": 0.14, "bulk_over_shear_modulus": 1.88, "young_moduli_along_x_y_z_GPa": [225, 172, 152], "linear_compressibilities_along_x_y_z_per_TPa": [1.89, 2.65, 3.67], "longitudinal_sound_speed_km_per_s": 6.16, "transverse_sound_speed_km_per_s": 3.44, "mean_sound_speed_km_per_s": 3.83, "debye_temperature_K": 461, "minimum_lattice_thermal_conductivity_W_per_m_K": 1.2}, "ground_state": {"method": "r²SCAN", "program": "dft", "energy_above_hull_meV_per_atom": 4, "magnetic_order": "none"}, "run_times": {"this_property": ["r²SCAN relaxation in a fixed cell for the elastic constants, 7 runs (28 atoms, 60 k-points): from 34 s (4 steps) to 45 s (5 steps) on 16 vCPUs (AMD EPYC), summing to 4.8 min."]}}